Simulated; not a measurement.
{"formula": "Tl2CaThTe4", "space_group": "P2/m", "property": "effective masses", "method": {"name": "r²SCAN+rVV10 without spin–orbit coupling or phonons, as the bare bands' conductivity masses, averaged over each edge's carriers at 300 K", "program": "The DFT code and BoltzTraP2 26.3.1", "known_error": "We have no test on the bands of thorium, whose masses depend strongly on the functional."}, "notes": ["A carrier's mass is the harmonic mean over directions.", "The distance to the next band is the least at one k-point, among the states within 0.1 eV of the edge.", "In reality an actinide's 5f bands are much changed by spin–orbit coupling and by correlation, which are left out, so the figures for any edge that is made of them are only a rough guide.", "Coordinates of k are in the reciprocal axes of the conventional cell.", "The remaining notes are on the crystal's structure and ground state.", "Without spin–orbit coupling, a narrow gap in r²SCAN+rVV10 of a compound of Sb, Te, Hg or Tl can be too wide as well as too narrow."], "structure": {"cell": {"a": 7.789, "b": 4.554, "c": 8.492, "beta": 107.95}, "sites": [["Tl", "1a", 0, 0, 0], ["Tl", "1e", 0.5, 0.5, 0], ["Ca", "1f", 0, 0.5, 0.5], ["Th", "1g", 0.5, 0, 0.5], ["Te", "2m", 0.2466, 0, 0.7191], ["Te", "2n", 0.2641, 0.5, 0.2783]], "relaxed_in": "r²SCAN+rVV10", "starting_structure": "a calculated one from the Alexandria database"}, "values": {"electron_mass_mₑ": 1.1, "electron_masses_by_direction_mₑ": {"along b": 0.43, "at 11° from [101]": 2.9, "at 5° from [10−1]": 9.4}, "electron_density_of_states_mass_mₑ": 2.0, "effective_density_of_conduction_states_at_300_K_per_cm3": 7e+19, "conduction_bottom_at": "Γ", "distance_to_the_next_conduction_band_eV": 0.55, "hole_mass_mₑ": 0.33, "hole_masses_by_direction_mₑ": {"at 5° from the normal to the ab plane": 0.23, "along b": 0.42, "at 5° from a": 0.43}, "hole_density_of_states_mass_mₑ": 0.33, "effective_density_of_valence_states_at_300_K_per_cm3": 4.9e+18, "valence_top_at": "zone-boundary point k = (0, 0, 0.5)", "distance_to_the_next_valence_band_eV": 0.76}, "ground_state": {"method": "r²SCAN+rVV10", "program": "dft", "energy_above_hull_meV_per_atom": 17, "magnetic_order": "none"}, "run_times": {"this_property": ["r²SCAN+rVV10 single point with band energies, 6 runs (8 atoms, 80 k-points): from 5 s (bands at 128 k-points) to 14 s (bands at 320 k-points) on 16 vCPUs, summing to 58 s.", "BoltzTraP2, band interpolation and Boltzmann transport (8 atoms, 3 bands, 632 irreducible k-points): 20 s on 4 vCPUs (AMD EPYC).", "Together these used 17 vCPU-minutes."]}}